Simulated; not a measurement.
{"formula": "Li3Co3MnO8", "space_group": "C2/m", "property": "refractive index and optical absorption", "method": {"name": "r²SCAN+U by independent particles, moved to HSE06's gap, without excitons, local fields, phonons or spin–orbit coupling", "program": "dft", "known_error": "In our test on pyrite, in which so large a shift was set by d levels, this method put the edge of absorption over 1 eV too high."}, "notes": ["In a magnet one shift for all transitions is crude, and those within an ion's own shell, which colour many such crystals, are missing.", "The onsets share the error of HSE06's gap. In our tests on 44 magnetic insulators of 3d metals, HSE06 missed the measured gap, mostly an edge of absorption, by 0.7 eV on average, and was usually too wide.", "The remaining notes are on the crystal's structure and ground state.", "In our tests on oxides, the gap in r²SCAN with a U missed measured ones by 0.5 eV on average, and was about as often too wide as too narrow.", "r²SCAN+U can choose the wrong magnetic order, or give one to a crystal that really has none."], "caution": "Some of these results are doubtful; see the notes after them.", "structure": {"cell": {"a": 9.728, "b": 5.602, "c": 5.702, "beta": 123.56}, "sites": [["Li", "2a", 0, 0, 0], ["Li", "4e", 0.25, 0.25, 0], ["Co", "2c", 0, 0, 0.5], ["Co", "4f", 0.25, 0.25, 0.5], ["Mn", "2d", 0, 0.5, 0.5], ["O", "4i", 0.233, 0, 0.7108], ["O", "4i", 0.2632, 0, 0.2812], ["O", "8j", 0.0125, 0.2494, 0.287]], "relaxed_in": "r²SCAN+U (U = 2.3 eV on Co and 1.7 eV on Mn)", "starting_structure": "a calculated one from the Materials Project"}, "values": {"refractive_index_at_long_wavelengths": 2.29, "electronic_permittivity": 5.23, "refractive_index_at_589_nm": 2.4, "refractive_index_at_589_nm_by_polarisation": {"perpendicular to the ab plane": 2.17, "along a": 2.49, "along b": 2.52}, "birefringence_at_long_wavelengths": 0.297, "birefringence_at_589_nm": 0.35, "abbe_number": 15, "onset_of_direct_absorption_at_1_per_μm_eV": 3.29, "onset_above_band_gap_eV": 0.2, "onset_of_direct_absorption_at_10_per_μm_eV": 3.63, "direct_absorption_at_589_nm_per_μm": 0, "efficiency_of_an_ideal_solar_cell_0.5_μm_thick_by_direct_absorption_percent": 2.5}, "ground_state": {"method": "r²SCAN+U", "program": "dft", "energy_above_hull_meV_per_atom": 37, "magnetic_order": "antiferromagnetic"}, "notes_on_the_results": {"notes": ["The shift to HSE06's gap, of 1.18 eV, is probably set by d or f levels. It would then be false for the other transitions, and this spectrum far from the real one.", "Every transition is moved up by 1.18 eV, which makes the least direct gap 3.09 eV, as in HSE06. That is also its band gap.", "The transition across r²SCAN+U's least direct gap is weak: its Kane energy 2|p|²/m is 0.04 eV, as a mean over polarisations. That is summed over the 2 transitions within about 0.03 eV of the lowest. The first transition at that point whose mean Kane energy is 1 eV or more lies 2.18 eV higher.", "Some polarisation reaches 1 per μm at 3.15 eV, and at 3.41 eV all of them do, a spread of 0.27 eV. The first polarisation lies at 50° from b and the last at 14° from a, 72° apart.", "Up to 10 eV, the mean ε₂, smoothed by 0.1 eV, has a peak of 7.6 at 6.2 eV.", "Sunlight (AM1.5G) offers 1.4 mA/cm² above the band gap of 3.09 eV, of which a film 500 nm thick on a mirror, with no reflection at its front, absorbs 1.0. With only the radiative loss of a perfect absorber with that gap, a film's efficiency would be 2.5%.", "If this gap lies between the filled and the empty d levels of Co, HSE06 may overstate it, since in pyrite it sets such levels over 1 eV farther apart than GW does (Zhang and Jiang, 2021, Front. Chem. 9, 747972). The onsets would then be too high, and the index too low."]}, "run_times": {"this_property": ["HSE06 single point with band energies (30 atoms, 24 k-points, bands at 4 k-points, spin-polarised): 52 s on 16 vCPUs (AMD EPYC).", "r²SCAN+U single point with independent-particle optics (30 atoms, 192 k-points, 231 bands, k·p interpolation between the k-points, spin-polarised): 2.2 min on 16 vCPUs (AMD EPYC).", "r²SCAN+U single point with independent-particle optics (30 atoms, 192 k-points, 1 k-point for the optics, 79 empty bands, spin-polarised): 3.5 min on 16 vCPUs (AMD EPYC).", "Together these used 1.7 vCPU-hours."]}}